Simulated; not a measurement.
{"material": "amorphous Dy₀.₉Si₀.₁O₁.₃₃N₀.₁₅ on 4H-SiC", "family": "amorphous insulators on GaN and silicon carbide", "design": {"channel": "4H-SiC", "host": "Dy", "guest": "Si", "share": 0.1, "nitrogen": 0.1}, "what": "one periodic stack of amorphous Dy₀.₉Si₀.₁O₁.₃₃N₀.₁₅ and 4H-SiC(0001), with two interfaces", "formula": "Dy35C120H24N7O62Si124", "method": "Quenched from the melt with the learned potential PET-MAD, and partly relaxed in r²SCAN (our DFT code) with the channel's inner planes held. The barriers use this stack's line-up, HSE06 edges for the channel, and dielectric-dependent PBE0 edges for the vibrating glass. The channel is two mirrored halves, whose backs are capped with hydrogen and face each other across a gap.", "check_against_measurements": {"summary": "Barriers for holes were compared with 18 photoemission values from three groups, mostly of simple oxides on GaN. A change of insulator within one group's values was 0.63 eV off, against 1.03 eV for predicting no change, but among the metal oxides alone it was hardly better than predicting no change. Barriers for electrons failed the same check (1.6 eV off, no better than no change), and oxynitrides, the interface's own dipole and the other properties are unchecked.", "properties": {"barrier for holes": {"bar": "missed, with an error in a change of 0.63 eV, where 0.5 was allowed and predicting no change gives 1.03", "least_change_taken_as_resolved": "0.65 eV"}}, "failed": {"barrier for electrons": "an error in a change of 1.63 eV, against a bar of 0.50 and 1.60 for predicting no change"}}, "known_limit": "Against 12 measured cases on GaN and SiC, ten of this method's conduction edges were within about 0.8 eV, as often high as low. MgO's was about 3 eV too low, and that of an oxide of Al and Ti 1.5 eV too high. So a change in the barrier for electrons between insulators was no better than predicting none. Where our DFT code holds a lanthanide's 4f shell in the core, it uses pslibrary's PAW files with an added f projector. That projector was set by agreement with VASP, so a repeat in VASP isn't wholly independent.", "caveats": ["The learned potential treated Dy as Y. DFT has Dy with its 4f shell in the core, so the edges leave out any 4f levels.", "By our own rule, a cell is partly crystallised if its cations' strongest Bragg peak is over half a perfect crystal's. Glassy ones have 0.15 to 0.4 of it, and some lie between.", "The hybrid's gaps of these glasses can miss those of real films by about 2 eV either way. Silica's is 9.9 eV against a measured 8.9 (Afanas'ev and Stesmans, 2000), and MgO's barriers on GaN are 2.3 eV for holes and 0.1 for electrons, against a measured 1.2 and 2.8 (Supardan and colleagues, 2019)."], "quench_ps": 13.8, "partly_crystallised": false, "strongest_bragg_peak_of_the_cations": 0.34, "barriers_ev": {"electrons": 0.654, "holes": 0.944}, "r2scan_gap_at_one_k_point_ev": 2.9, "largest_force_left_ev_angstrom": 0.073, "structure_from_learned_potential": {"lattice_angstrom": [[9.228, 5.328, 0.0], [-9.228, 5.328, 0.0], [0.0, 0.0, 45.259]], "sites_fractional": [["Si", 0.9963, 0.4991, 0.6044], ["Si", 0.1635, 0.8366, 0.607], ["Si", 0.0043, 0.0021, 0.6046], ["Si", 0.1673, 0.3366, 0.6023], ["Si", 0.3347, 0.6686, 0.606], ["Si", 0.3295, 0.1657, 0.6068], ["Si", 0.4976, 0.5018, 0.6078], ["Si", 0.6704, 0.8363, 0.6052], ["Si", 0.4978, 0.9999, 0.6057], ["Si", 0.6665, 0.3344, 0.6074], ["Si", 0.834, 0.6686, 0.6055], ["Si", 0.8364, 0.1675, 0.604], ["C", 0.1657, 0.6692, 0.5934], ["C", 0.331, 0.0008, 0.5922], ["C", 0.1682, 0.1694, 0.5911], ["C", 0.3346, 0.5027, 0.5914], ["C", 0.501, 0.8347, 0.5917], ["C", 0.4977, 0.3336, 0.5937], ["C", 0.6648, 0.6661, 0.5922], ["C", 0.8371, 0.0019, 0.5913], ["C", 0.6675, 0.1673, 0.5925], ["C", 0.8314, 0.5, 0.5917], ["C", 0.0002, 0.8348, 0.5912], ["C", 0.9996, 0.335, 0.5898], ["Si", 0.1665, 0.6677, 0.5504], ["Si", 0.3326, 0.0001, 0.5502], ["Si", 0.1673, 0.1669, 0.5494], ["Si", 0.3344, 0.5009, 0.5497], ["Si", 0.5001, 0.8334, 0.55], ["Si", 0.4994, 0.3334, 0.5508], ["Si", 0.6658, 0.666, 0.5503], ["Si", 0.8339, 0.0001, 0.5496], ["Si", 0.6667, 0.1669, 0.5502], ["Si", 0.8326, 0.4997, 0.55], ["Si", 0.0002, 0.8334, 0.5498], ["Si", 0.9995, 0.3336, 0.5488], ["C", 0.1667, 0.5, 0.5361], ["C", 0.3333, 0.8333, 0.5361], ["C", 0.1667, 1.0, 0.5361], ["C", 0.3333, 0.3333, 0.5361], ["C", 0.5, 0.6667, 0.5361], ["C", 0.5, 0.1667, 0.5361], ["C", 0.6667, 0.5, 0.5361], ["C", 0.8333, 0.8333, 0.5361], ["C", 0.6667, 1.0, 0.5361], ["C", 0.8333, 0.3333, 0.5361], ["C", 0.0, 0.6667, 0.5361], ["C", 0.0, 0.1667, 0.5361], ["Si", 0.1667, 0.5, 0.4942], ["Si", 0.3333, 0.8333, 0.4942], ["Si", 0.1667, 1.0, 0.4942], ["Si", 0.3333, 0.3333, 0.4942], ["Si", 0.5, 0.6667, 0.4942], ["Si", 0.5, 0.1667, 0.4942], ["Si", 0.6667, 0.5, 0.4942], ["Si", 0.8333, 0.8333, 0.4942], ["Si", 0.6667, 1.0, 0.4942], ["Si", 0.8333, 0.3333, 0.4942], ["Si", 0.0, 0.6667, 0.4942], ["Si", 0.0, 0.1667, 0.4942], ["C", 0.1667, 0.6667, 0.4803], ["C", 0.3333, 0.0, 0.4803], ["C", 0.1667, 0.1667, 0.4803], ["C", 0.3333, 0.5, 0.4803], ["C", 0.5, 0.8333, 0.4803], ["C", 0.5, 0.3333, 0.4803], ["C", 0.6667, 0.6667, 0.4803], ["C", 0.8333, 0.0, 0.4803], ["C", 0.6667, 0.1667, 0.4803], ["C", 0.8333, 0.5, 0.4803], ["C", 0.0, 0.8333, 0.4803], ["C", 0.0, 0.3333, 0.4803], ["Si", 0.1667, 0.6667, 0.4386], ["Si", 0.3333, 0.0, 0.4386], ["Si", 0.1667, 0.1667, 0.4386], ["Si", 0.3333, 0.5, 0.4386], ["Si", 0.5, 0.8333, 0.4386], ["Si", 0.5, 0.3333, 0.4386], ["Si", 0.6667, 0.6667, 0.4386], ["Si", 0.8333, 0.0, 0.4386], ["Si", 0.6667, 0.1667, 0.4386], ["Si", 0.8333, 0.5, 0.4386], ["Si", 0.0, 0.8333, 0.4386], ["Si", 0.0, 0.3333, 0.4386], ["C", 1.0, 0.5, 0.4248], ["C", 0.1667, 0.8333, 0.4248], ["C", 0.0, 0.0, 0.4248], ["C", 0.1667, 0.3333, 0.4248], ["C", 0.3333, 0.6667, 0.4248], ["C", 0.3333, 0.1667, 0.4248], ["C", 0.5, 0.5, 0.4248], ["C", 0.6667, 0.8333, 0.4248], ["C", 0.5, 1.0, 0.4248], ["C", 0.6667, 0.3333, 0.4248], ["C", 0.8333, 0.6667, 0.4248], ["C", 0.8333, 0.1667, 0.4248], ["Si", 1.0, 0.5, 0.383], ["Si", 0.1667, 0.8333, 0.383], ["Si", 0.0, 0.0, 0.383], ["Si", 0.1667, 0.3333, 0.383], ["Si", 0.3333, 0.6667, 0.383], ["Si", 0.3333, 0.1667, 0.383], ["Si", 0.5, 0.5, 0.383], ["Si", 0.6667, 0.8333, 0.383], ["Si", 0.5, 1.0, 0.383], ["Si", 0.6667, 0.3333, 0.383], ["Si", 0.8333, 0.6667, 0.383], ["Si", 0.8333, 0.1667, 0.383], ["C", 0.1667, 0.6667, 0.369], ["C", 0.3333, 0.0, 0.369], ["C", 0.1667, 0.1667, 0.369], ["C", 0.3333, 0.5, 0.369], ["C", 0.5, 0.8333, 0.369], ["C", 0.5, 0.3333, 0.369], ["C", 0.6667, 0.6667, 0.369], ["C", 0.8333, 0.0, 0.369], ["C", 0.6667, 0.1667, 0.369], ["C", 0.8333, 0.5, 0.369], ["C", 0.0, 0.8333, 0.369], ["C", 0.0, 0.3333, 0.369], ["H", 0.1667, 0.6667, 0.3454], ["H", 0.3333, 0.0, 0.3454], ["H", 0.1667, 0.1667, 0.3454], ["H", 0.3333, 0.5, 0.3454], ["H", 0.5, 0.8333, 0.3454], ["H", 0.5, 0.3333, 0.3454], ["H", 0.6667, 0.6667, 0.3454], ["H", 0.8333, 0.0, 0.3454], ["H", 0.6667, 0.1667, 0.3454], ["H", 0.8333, 0.5, 0.3454], ["H", 0.0, 0.8333, 0.3454], ["H", 0.0, 0.3333, 0.3454], ["Si", 0.9953, 0.4994, 0.9991], ["Si", 0.1653, 0.8344, 0.0037], ["Si", 0.9992, 0.0011, 0.0038], ["Si", 0.1637, 0.3301, 0.999], ["Si", 0.3312, 0.6666, 0.9993], ["Si", 0.3337, 0.1684, 0.9982], ["Si", 0.4988, 0.4991, 0.9996], ["Si", 0.6675, 0.8369, 0.9996], ["Si", 0.4943, 0.9974, 0.9987], ["Si", 0.6649, 0.3347, 0.9977], ["Si", 0.8324, 0.6676, 0.0024], ["Si", 0.836, 0.1668, 0.9983], ["C", 0.1641, 0.6654, 0.0137], ["C", 0.3325, 0.0018, 0.0139], ["C", 0.1676, 0.1674, 0.0139], ["C", 0.3308, 0.499, 0.0129], ["C", 0.4979, 0.8333, 0.0132], ["C", 0.4996, 0.333, 0.0132], ["C", 0.6655, 0.6678, 0.0136], ["C", 0.8332, 0.0022, 0.0144], ["C", 0.6658, 0.1661, 0.0114], ["C", 0.8304, 0.4994, 0.0135], ["C", 0.998, 0.8334, 0.0161], ["C", 0.999, 0.3342, 0.013], ["Si", 0.1664, 0.6659, 0.0558], ["Si", 0.334, 0.001, 0.0558], ["Si", 0.1676, 0.1676, 0.0558], ["Si", 0.3327, 0.4997, 0.0552], ["Si", 0.4996, 0.8334, 0.0552], ["Si", 0.5, 0.3331, 0.0551], ["Si", 0.666, 0.6666, 0.0557], ["Si", 0.8329, 0.0008, 0.056], ["Si", 0.6666, 0.1666, 0.0546], ["Si", 0.8323, 0.4992, 0.0556], ["Si", 0.9995, 0.8332, 0.0571], ["Si", 0.9997, 0.3334, 0.0552], ["C", 0.1667, 0.5, 0.0694], ["C", 0.3333, 0.8333, 0.0694], ["C", 0.1667, 1.0, 0.0694], ["C", 0.3333, 0.3333, 0.0694], ["C", 0.5, 0.6667, 0.0694], ["C", 0.5, 0.1667, 0.0694], ["C", 0.6667, 0.5, 0.0694], ["C", 0.8333, 0.8333, 0.0694], ["C", 0.6667, 1.0, 0.0694], ["C", 0.8333, 0.3333, 0.0694], ["C", 0.0, 0.6667, 0.0694], ["C", 0.0, 0.1667, 0.0694], ["Si", 0.1667, 0.5, 0.1113], ["Si", 0.3333, 0.8333, 0.1113], ["Si", 0.1667, 1.0, 0.1113], ["Si", 0.3333, 0.3333, 0.1113], ["Si", 0.5, 0.6667, 0.1113], ["Si", 0.5, 0.1667, 0.1113], ["Si", 0.6667, 0.5, 0.1113], ["Si", 0.8333, 0.8333, 0.1113], ["Si", 0.6667, 1.0, 0.1113], ["Si", 0.8333, 0.3333, 0.1113], ["Si", 0.0, 0.6667, 0.1113], ["Si", 0.0, 0.1667, 0.1113], ["C", 0.1667, 0.6667, 0.1252], ["C", 0.3333, 0.0, 0.1252], ["C", 0.1667, 0.1667, 0.1252], ["C", 0.3333, 0.5, 0.1252], ["C", 0.5, 0.8333, 0.1252], ["C", 0.5, 0.3333, 0.1252], ["C", 0.6667, 0.6667, 0.1252], ["C", 0.8333, 0.0, 0.1252], ["C", 0.6667, 0.1667, 0.1252], ["C", 0.8333, 0.5, 0.1252], ["C", 0.0, 0.8333, 0.1252], ["C", 0.0, 0.3333, 0.1252], ["Si", 0.1667, 0.6667, 0.1669], ["Si", 0.3333, 0.0, 0.1669], ["Si", 0.1667, 0.1667, 0.1669], ["Si", 0.3333, 0.5, 0.1669], ["Si", 0.5, 0.8333, 0.1669], ["Si", 0.5, 0.3333, 0.1669], ["Si", 0.6667, 0.6667, 0.1669], ["Si", 0.8333, 0.0, 0.1669], ["Si", 0.6667, 0.1667, 0.1669], ["Si", 0.8333, 0.5, 0.1669], ["Si", 0.0, 0.8333, 0.1669], ["Si", 0.0, 0.3333, 0.1669], ["C", 1.0, 0.5, 0.1807], ["C", 0.1667, 0.8333, 0.1807], ["C", 0.0, 0.0, 0.1807], ["C", 0.1667, 0.3333, 0.1807], ["C", 0.3333, 0.6667, 0.1807], ["C", 0.3333, 0.1667, 0.1807], ["C", 0.5, 0.5, 0.1807], ["C", 0.6667, 0.8333, 0.1807], ["C", 0.5, 1.0, 0.1807], ["C", 0.6667, 0.3333, 0.1807], ["C", 0.8333, 0.6667, 0.1807], ["C", 0.8333, 0.1667, 0.1807], ["Si", 1.0, 0.5, 0.2225], ["Si", 0.1667, 0.8333, 0.2225], ["Si", 0.0, 0.0, 0.2225], ["Si", 0.1667, 0.3333, 0.2225], ["Si", 0.3333, 0.6667, 0.2225], ["Si", 0.3333, 0.1667, 0.2225], ["Si", 0.5, 0.5, 0.2225], ["Si", 0.6667, 0.8333, 0.2225], ["Si", 0.5, 1.0, 0.2225], ["Si", 0.6667, 0.3333, 0.2225], ["Si", 0.8333, 0.6667, 0.2225], ["Si", 0.8333, 0.1667, 0.2225], ["C", 0.1667, 0.6667, 0.2365], ["C", 0.3333, 0.0, 0.2365], ["C", 0.1667, 0.1667, 0.2365], ["C", 0.3333, 0.5, 0.2365], ["C", 0.5, 0.8333, 0.2365], ["C", 0.5, 0.3333, 0.2365], ["C", 0.6667, 0.6667, 0.2365], ["C", 0.8333, 0.0, 0.2365], ["C", 0.6667, 0.1667, 0.2365], ["C", 0.8333, 0.5, 0.2365], ["C", 0.0, 0.8333, 0.2365], ["C", 0.0, 0.3333, 0.2365], ["H", 0.1667, 0.6667, 0.2601], ["H", 0.3333, 0.0, 0.2601], ["H", 0.1667, 0.1667, 0.2601], ["H", 0.3333, 0.5, 0.2601], ["H", 0.5, 0.8333, 0.2601], ["H", 0.5, 0.3333, 0.2601], ["H", 0.6667, 0.6667, 0.2601], ["H", 0.8333, 0.0, 0.2601], ["H", 0.6667, 0.1667, 0.2601], ["H", 0.8333, 0.5, 0.2601], ["H", 0.0, 0.8333, 0.2601], ["H", 0.0, 0.3333, 0.2601], ["Dy", 0.2762, 0.0623, 0.7406], ["Si", 0.0063, 0.3355, 0.654], ["O", 0.2277, 0.7783, 0.8126], ["O", 0.1543, 0.853, 0.6439], ["O", 0.5494, 0.8996, 0.823], ["Dy", 0.8795, 0.801, 0.7322], ["O", 0.9272, 0.0031, 0.8822], ["O", 0.3346, 0.1726, 0.9624], ["O", 0.7292, 0.2689, 0.8475], ["Dy", 0.0974, 0.2793, 0.7344], ["O", 0.6781, 0.6008, 0.7555], ["O", 0.9091, 0.8473, 0.7823], ["O", 0.6688, 0.0661, 0.6872], ["Si", 0.6926, 0.3635, 0.8708], ["Dy", 0.5175, 0.841, 0.6708], ["O", 0.84, 0.6707, 0.6408], ["O", 0.0515, 0.9664, 0.6917], ["O", 0.3145, 0.6429, 0.8589], ["O", 0.2239, 0.2006, 0.903], ["O", 0.5033, 0.1248, 0.7291], ["O", 0.6928, 0.623, 0.911], ["O", 0.0697, 0.3818, 0.7745], ["O", 0.6624, 0.3322, 0.6431], ["Dy", 0.7046, 0.0887, 0.7333], ["O", 0.0197, 0.8068, 0.848], ["O", 0.8455, 0.1605, 0.9618], ["O", 0.988, 0.5013, 0.9629], ["O", 0.989, 0.4706, 0.6409], ["Dy", 0.1373, 0.6199, 0.7743], ["Dy", 0.7524, 0.9157, 0.8008], ["Dy", 0.4955, 0.66, 0.7375], ["Dy", 0.4306, 0.3337, 0.9277], ["O", 0.4768, 0.9927, 0.9623], ["Dy", 0.8486, 0.5407, 0.9254], ["O", 0.2904, 0.0036, 0.6882], ["Dy", 0.4278, 0.9134, 0.7848], ["N", 0.6784, 0.7139, 0.8299], ["O", 0.1537, 0.3437, 0.639], ["Dy", 0.1786, 0.7683, 0.7012], ["N", 0.168, 0.8251, 0.7491], ["Dy", 0.2394, 0.4039, 0.8719], ["O", 0.0565, 0.3859, 0.8429], ["Dy", 0.8653, 0.4257, 0.7029], ["O", 0.9989, 0.9821, 0.9665], ["O", 0.93, 0.6478, 0.705], ["Dy", 0.7779, 0.6179, 0.8007], ["O", 0.8625, 0.6924, 0.965], ["Dy", 0.5419, 0.6851, 0.9326], ["N", 0.3483, 0.6995, 0.7043], ["Dy", 0.1321, 0.9239, 0.8029], ["Dy", 0.4808, 0.9047, 0.8695], ["O", 0.8707, 0.1821, 0.6409], ["N", 0.374, 0.0892, 0.7876], ["O", 0.3388, 0.4064, 0.8261], ["O", 0.9553, 0.5585, 0.8061], ["Dy", 0.1496, 0.0048, 0.8762], ["Dy", 0.8388, 0.3276, 0.8], ["Si", 0.004, 0.8426, 0.9532], ["Dy", 0.8705, 0.1768, 0.865], ["O", 0.488, 0.996, 0.6414], ["O", 0.1894, 0.114, 0.8333], ["Dy", 0.1192, 0.2567, 0.8061], ["Dy", 0.5221, 0.1645, 0.6764], ["O", 0.1547, 0.1566, 0.7657], ["O", 0.5275, 0.3311, 0.8672], ["Si", 0.1637, 0.997, 0.6625], ["O", 0.323, 0.9563, 0.8875], ["O", 0.9004, 0.0689, 0.7248], ["O", 0.8784, 0.1355, 0.8151], ["Dy", 0.6831, 0.583, 0.6738], ["O", 0.6707, 0.3414, 0.9613], ["N", 0.6901, 0.7701, 0.7007], ["O", 0.0271, 0.3064, 0.9021], ["O", 0.6468, 0.3808, 0.798], ["N", 0.8022, 0.3267, 0.7479], ["O", 0.4867, 0.5035, 0.6444], ["O", 0.1505, 0.3137, 0.9628], ["Dy", 0.0158, 0.1288, 0.9275], ["O", 0.0183, 0.8519, 0.9184], ["Dy", 0.4403, 0.6437, 0.8214], ["O", 0.4512, 0.8026, 0.9112], ["Dy", 0.1529, 0.4873, 0.9344], ["O", 0.1455, 0.8391, 0.9667], ["O", 0.3053, 0.1455, 0.6438], ["Dy", 0.6662, 0.141, 0.9356], ["O", 0.3219, 0.6666, 0.9629], ["O", 0.3512, 0.4869, 0.9132], ["O", 0.6185, 0.9035, 0.7627], ["O", 0.7019, 0.3253, 0.9058], ["Dy", 0.8591, 0.9935, 0.6773], ["Dy", 0.6038, 0.3477, 0.7493], ["O", 0.6875, 0.8531, 0.6409], ["Dy", 0.4364, 0.2604, 0.822], ["O", 0.3399, 0.4233, 0.7198], ["Dy", 0.8083, 0.7508, 0.8714], ["O", 0.3631, 0.6611, 0.7772], ["O", 0.8266, 0.534, 0.8692], ["O", 0.6821, 0.0592, 0.8928], ["O", 0.5006, 0.5003, 0.9637], ["N", 0.0411, 0.3593, 0.6898], ["O", 0.3408, 0.6681, 0.6418], ["Dy", 0.0834, 0.6247, 0.8521], ["O", 0.6756, 0.846, 0.9642], ["Dy", 0.2872, 0.8353, 0.9289], ["Dy", 0.2984, 0.4954, 0.6776], ["O", 0.6428, 0.3882, 0.6998], ["O", 0.0907, 0.6267, 0.9076], ["O", 0.0267, 0.0104, 0.6409]]}, "structure_after_r2scan": {"lattice_angstrom": [[9.228, 5.328, 0.0], [-9.228, 5.328, 0.0], [0.0, 0.0, 45.259]], "sites_fractional": [["Si", 0.9964, 0.497, 0.6049], ["Si", 0.1641, 0.8347, 0.607], ["Si", 0.0045, 0.0009, 0.6046], ["Si", 0.167, 0.3347, 0.6024], ["Si", 0.3345, 0.6667, 0.6062], ["Si", 0.3295, 0.1639, 0.6067], ["Si", 0.4968, 0.4999, 0.6075], ["Si", 0.6705, 0.8348, 0.6052], ["Si", 0.4978, 0.9979, 0.606], ["Si", 0.6654, 0.3332, 0.6075], ["Si", 0.8343, 0.6672, 0.606], ["Si", 0.8359, 0.1657, 0.604], ["C", 0.1653, 0.6672, 0.5936], ["C", 0.3316, 0.9992, 0.5922], ["C", 0.1682, 0.1681, 0.5911], ["C", 0.3339, 0.5011, 0.5914], ["C", 0.5009, 0.8333, 0.5919], ["C", 0.4973, 0.3321, 0.5936], ["C", 0.6652, 0.6649, 0.5923], ["C", 0.837, 0.0006, 0.5913], ["C", 0.6671, 0.1662, 0.5928], ["C", 0.8317, 0.4987, 0.5921], ["C", 0.0003, 0.8333, 0.5914], ["C", 0.9994, 0.3334, 0.59], ["Si", 0.1663, 0.6672, 0.5506], ["Si", 0.3328, 0.9998, 0.5503], ["Si", 0.1674, 0.1667, 0.5495], ["Si", 0.3343, 0.5006, 0.5498], ["Si", 0.5, 0.8331, 0.5502], ["Si", 0.4993, 0.333, 0.5509], ["Si", 0.6659, 0.6658, 0.5504], ["Si", 0.834, 0.9999, 0.5496], ["Si", 0.6667, 0.1667, 0.5504], ["Si", 0.8327, 0.4995, 0.5503], ["Si", 0.0001, 0.8331, 0.5499], ["Si", 0.9995, 0.3333, 0.549], ["C", 0.1667, 0.5, 0.5361], ["C", 0.3333, 0.8333, 0.5361], ["C", 0.1667, 1.0, 0.5361], ["C", 0.3333, 0.3333, 0.5361], ["C", 0.5, 0.6667, 0.5361], ["C", 0.5, 0.1667, 0.5361], ["C", 0.6667, 0.5, 0.5361], ["C", 0.8333, 0.8333, 0.5361], ["C", 0.6667, 1.0, 0.5361], ["C", 0.8333, 0.3333, 0.5361], ["C", 0.0, 0.6667, 0.5361], ["C", 0.0, 0.1667, 0.5361], ["Si", 0.1667, 0.5, 0.4942], ["Si", 0.3333, 0.8333, 0.4942], ["Si", 0.1667, 1.0, 0.4942], ["Si", 0.3333, 0.3333, 0.4942], ["Si", 0.5, 0.6667, 0.4942], ["Si", 0.5, 0.1667, 0.4942], ["Si", 0.6667, 0.5, 0.4942], ["Si", 0.8333, 0.8333, 0.4942], ["Si", 0.6667, 1.0, 0.4942], ["Si", 0.8333, 0.3333, 0.4942], ["Si", 0.0, 0.6667, 0.4942], ["Si", 0.0, 0.1667, 0.4942], ["C", 0.1667, 0.6667, 0.4803], ["C", 0.3333, 0.0, 0.4803], ["C", 0.1667, 0.1667, 0.4803], ["C", 0.3333, 0.5, 0.4803], ["C", 0.5, 0.8333, 0.4803], ["C", 0.5, 0.3333, 0.4803], ["C", 0.6667, 0.6667, 0.4803], ["C", 0.8333, 0.0, 0.4803], ["C", 0.6667, 0.1667, 0.4803], ["C", 0.8333, 0.5, 0.4803], ["C", 0.0, 0.8333, 0.4803], ["C", 0.0, 0.3333, 0.4803], ["Si", 0.1667, 0.6667, 0.4386], ["Si", 0.3333, 0.0, 0.4386], ["Si", 0.1667, 0.1667, 0.4386], ["Si", 0.3333, 0.5, 0.4386], ["Si", 0.5, 0.8333, 0.4386], ["Si", 0.5, 0.3333, 0.4386], ["Si", 0.6667, 0.6667, 0.4386], ["Si", 0.8333, 0.0, 0.4386], ["Si", 0.6667, 0.1667, 0.4386], ["Si", 0.8333, 0.5, 0.4386], ["Si", 0.0, 0.8333, 0.4386], ["Si", 0.0, 0.3333, 0.4386], ["C", 1.0, 0.5, 0.4248], ["C", 0.1667, 0.8333, 0.4248], ["C", 0.0, 0.0, 0.4248], ["C", 0.1667, 0.3333, 0.4248], ["C", 0.3333, 0.6667, 0.4248], ["C", 0.3333, 0.1667, 0.4248], ["C", 0.5, 0.5, 0.4248], ["C", 0.6667, 0.8333, 0.4248], ["C", 0.5, 1.0, 0.4248], ["C", 0.6667, 0.3333, 0.4248], ["C", 0.8333, 0.6667, 0.4248], ["C", 0.8333, 0.1667, 0.4248], ["Si", 1.0, 0.5, 0.383], ["Si", 0.1667, 0.8333, 0.383], ["Si", 0.0, 0.0, 0.383], ["Si", 0.1667, 0.3333, 0.383], ["Si", 0.3333, 0.6667, 0.383], ["Si", 0.3333, 0.1667, 0.383], ["Si", 0.5, 0.5, 0.383], ["Si", 0.6667, 0.8333, 0.383], ["Si", 0.5, 1.0, 0.383], ["Si", 0.6667, 0.3333, 0.383], ["Si", 0.8333, 0.6667, 0.383], ["Si", 0.8333, 0.1667, 0.383], ["C", 0.1667, 0.6667, 0.369], ["C", 0.3333, 0.0, 0.369], ["C", 0.1667, 0.1667, 0.369], ["C", 0.3333, 0.5, 0.369], ["C", 0.5, 0.8333, 0.369], ["C", 0.5, 0.3333, 0.369], ["C", 0.6667, 0.6667, 0.369], ["C", 0.8333, 0.0, 0.369], ["C", 0.6667, 0.1667, 0.369], ["C", 0.8333, 0.5, 0.369], ["C", 0.0, 0.8333, 0.369], ["C", 0.0, 0.3333, 0.369], ["H", 0.1667, 0.6667, 0.3454], ["H", 0.3333, 0.0, 0.3454], ["H", 0.1667, 0.1667, 0.3454], ["H", 0.3333, 0.5, 0.3454], ["H", 0.5, 0.8333, 0.3454], ["H", 0.5, 0.3333, 0.3454], ["H", 0.6667, 0.6667, 0.3454], ["H", 0.8333, 0.0, 0.3454], ["H", 0.6667, 0.1667, 0.3454], ["H", 0.8333, 0.5, 0.3454], ["H", 0.0, 0.8333, 0.3454], ["H", 0.0, 0.3333, 0.3454], ["Si", 0.9968, 0.4988, 0.999], ["Si", 0.1662, 0.8336, 0.0036], ["Si", 0.9995, 0.9996, 0.0035], ["Si", 0.1643, 0.3293, 0.9991], ["Si", 0.3323, 0.6663, 0.9993], ["Si", 0.3337, 0.1678, 0.9982], ["Si", 0.4997, 0.4988, 0.9996], ["Si", 0.6679, 0.8362, 0.9996], ["Si", 0.4949, 0.9967, 0.9986], ["Si", 0.665, 0.3335, 0.9973], ["Si", 0.8331, 0.6667, 0.0021], ["Si", 0.8372, 0.1661, 0.9983], ["C", 0.165, 0.6652, 0.0138], ["C", 0.3331, 0.0013, 0.0138], ["C", 0.1673, 0.1661, 0.0139], ["C", 0.3317, 0.4985, 0.0129], ["C", 0.4987, 0.8329, 0.0133], ["C", 0.5002, 0.3325, 0.0131], ["C", 0.6665, 0.6673, 0.0136], ["C", 0.834, 0.0012, 0.0143], ["C", 0.6665, 0.1655, 0.0113], ["C", 0.831, 0.4986, 0.0132], ["C", 0.9988, 0.8325, 0.016], ["C", 0.9997, 0.3337, 0.0131], ["Si", 0.1665, 0.6658, 0.0556], ["Si", 0.3341, 0.0009, 0.0556], ["Si", 0.1674, 0.1672, 0.0556], ["Si", 0.3328, 0.4996, 0.055], ["Si", 0.4996, 0.8332, 0.0551], ["Si", 0.5001, 0.3329, 0.055], ["Si", 0.6663, 0.6665, 0.0555], ["Si", 0.8331, 0.0006, 0.0558], ["Si", 0.6666, 0.1664, 0.0544], ["Si", 0.8323, 0.4989, 0.0553], ["Si", 0.9995, 0.833, 0.057], ["Si", 0.9998, 0.3333, 0.0551], ["C", 0.1667, 0.5, 0.0694], ["C", 0.3333, 0.8333, 0.0694], ["C", 0.1667, 1.0, 0.0694], ["C", 0.3333, 0.3333, 0.0694], ["C", 0.5, 0.6667, 0.0694], ["C", 0.5, 0.1667, 0.0694], ["C", 0.6667, 0.5, 0.0694], ["C", 0.8333, 0.8333, 0.0694], ["C", 0.6667, 1.0, 0.0694], ["C", 0.8333, 0.3333, 0.0694], ["C", 0.0, 0.6667, 0.0694], ["C", 0.0, 0.1667, 0.0694], ["Si", 0.1667, 0.5, 0.1113], ["Si", 0.3333, 0.8333, 0.1113], ["Si", 0.1667, 1.0, 0.1113], ["Si", 0.3333, 0.3333, 0.1113], ["Si", 0.5, 0.6667, 0.1113], ["Si", 0.5, 0.1667, 0.1113], ["Si", 0.6667, 0.5, 0.1113], ["Si", 0.8333, 0.8333, 0.1113], ["Si", 0.6667, 1.0, 0.1113], ["Si", 0.8333, 0.3333, 0.1113], ["Si", 0.0, 0.6667, 0.1113], ["Si", 0.0, 0.1667, 0.1113], ["C", 0.1667, 0.6667, 0.1252], ["C", 0.3333, 0.0, 0.1252], ["C", 0.1667, 0.1667, 0.1252], ["C", 0.3333, 0.5, 0.1252], ["C", 0.5, 0.8333, 0.1252], ["C", 0.5, 0.3333, 0.1252], ["C", 0.6667, 0.6667, 0.1252], ["C", 0.8333, 0.0, 0.1252], ["C", 0.6667, 0.1667, 0.1252], ["C", 0.8333, 0.5, 0.1252], ["C", 0.0, 0.8333, 0.1252], ["C", 0.0, 0.3333, 0.1252], ["Si", 0.1667, 0.6667, 0.1669], ["Si", 0.3333, 0.0, 0.1669], ["Si", 0.1667, 0.1667, 0.1669], ["Si", 0.3333, 0.5, 0.1669], ["Si", 0.5, 0.8333, 0.1669], ["Si", 0.5, 0.3333, 0.1669], ["Si", 0.6667, 0.6667, 0.1669], ["Si", 0.8333, 0.0, 0.1669], ["Si", 0.6667, 0.1667, 0.1669], ["Si", 0.8333, 0.5, 0.1669], ["Si", 0.0, 0.8333, 0.1669], ["Si", 0.0, 0.3333, 0.1669], ["C", 1.0, 0.5, 0.1807], ["C", 0.1667, 0.8333, 0.1807], ["C", 0.0, 0.0, 0.1807], ["C", 0.1667, 0.3333, 0.1807], ["C", 0.3333, 0.6667, 0.1807], ["C", 0.3333, 0.1667, 0.1807], ["C", 0.5, 0.5, 0.1807], ["C", 0.6667, 0.8333, 0.1807], ["C", 0.5, 1.0, 0.1807], ["C", 0.6667, 0.3333, 0.1807], ["C", 0.8333, 0.6667, 0.1807], ["C", 0.8333, 0.1667, 0.1807], ["Si", 1.0, 0.5, 0.2225], ["Si", 0.1667, 0.8333, 0.2225], ["Si", 0.0, 0.0, 0.2225], ["Si", 0.1667, 0.3333, 0.2225], ["Si", 0.3333, 0.6667, 0.2225], ["Si", 0.3333, 0.1667, 0.2225], ["Si", 0.5, 0.5, 0.2225], ["Si", 0.6667, 0.8333, 0.2225], ["Si", 0.5, 1.0, 0.2225], ["Si", 0.6667, 0.3333, 0.2225], ["Si", 0.8333, 0.6667, 0.2225], ["Si", 0.8333, 0.1667, 0.2225], ["C", 0.1667, 0.6667, 0.2365], ["C", 0.3333, 0.0, 0.2365], ["C", 0.1667, 0.1667, 0.2365], ["C", 0.3333, 0.5, 0.2365], ["C", 0.5, 0.8333, 0.2365], ["C", 0.5, 0.3333, 0.2365], ["C", 0.6667, 0.6667, 0.2365], ["C", 0.8333, 0.0, 0.2365], ["C", 0.6667, 0.1667, 0.2365], ["C", 0.8333, 0.5, 0.2365], ["C", 0.0, 0.8333, 0.2365], ["C", 0.0, 0.3333, 0.2365], ["H", 0.1667, 0.6667, 0.2601], ["H", 0.3333, 0.0, 0.2601], ["H", 0.1667, 0.1667, 0.2601], ["H", 0.3333, 0.5, 0.2601], ["H", 0.5, 0.8333, 0.2601], ["H", 0.5, 0.3333, 0.2601], ["H", 0.6667, 0.6667, 0.2601], ["H", 0.8333, 0.0, 0.2601], ["H", 0.6667, 0.1667, 0.2601], ["H", 0.8333, 0.5, 0.2601], ["H", 0.0, 0.8333, 0.2601], ["H", 0.0, 0.3333, 0.2601], ["Dy", 0.2895, 0.0648, 0.7418], ["Si", 0.0056, 0.3295, 0.6541], ["O", 0.239, 0.7754, 0.813], ["O", 0.1571, 0.8506, 0.6439], ["O", 0.5585, 0.8946, 0.8228], ["Dy", 0.8783, 0.7995, 0.7316], ["O", 0.9393, 0.0013, 0.8824], ["O", 0.3339, 0.1724, 0.9624], ["O", 0.7424, 0.267, 0.8474], ["Dy", 0.101, 0.2712, 0.7347], ["O", 0.6821, 0.5967, 0.756], ["O", 0.9191, 0.845, 0.7818], ["O", 0.6728, 0.0596, 0.687], ["Si", 0.7058, 0.3602, 0.871], ["Dy", 0.5181, 0.8338, 0.6709], ["O", 0.8398, 0.6688, 0.6414], ["O", 0.0477, 0.9502, 0.6911], ["O", 0.3257, 0.6401, 0.859], ["O", 0.2346, 0.201, 0.9029], ["O", 0.513, 0.1211, 0.729], ["O", 0.6986, 0.6173, 0.9109], ["O", 0.0778, 0.3774, 0.7745], ["O", 0.6593, 0.3327, 0.6433], ["Dy", 0.7116, 0.0833, 0.7329], ["O", 0.0301, 0.804, 0.8477], ["O", 0.848, 0.1604, 0.9618], ["O", 0.9925, 0.5005, 0.9628], ["O", 0.9895, 0.4661, 0.6415], ["Dy", 0.1495, 0.618, 0.7742], ["Dy", 0.7615, 0.9126, 0.8004], ["Dy", 0.497, 0.6516, 0.737], ["Dy", 0.4413, 0.3348, 0.9283], ["O", 0.4782, 0.991, 0.9622], ["Dy", 0.8576, 0.5376, 0.9256], ["O", 0.2938, 0.0071, 0.6888], ["Dy", 0.4366, 0.9098, 0.7844], ["N", 0.6897, 0.711, 0.8302], ["O", 0.1533, 0.3399, 0.6391], ["Dy", 0.184, 0.7733, 0.7024], ["N", 0.1887, 0.8298, 0.7508], ["Dy", 0.2491, 0.4039, 0.8719], ["O", 0.0659, 0.3842, 0.8427], ["Dy", 0.8731, 0.4248, 0.7039], ["O", 0.0, 0.979, 0.9661], ["O", 0.9423, 0.6462, 0.7086], ["Dy", 0.7896, 0.6173, 0.8002], ["O", 0.8639, 0.69, 0.9648], ["Dy", 0.5499, 0.6838, 0.9322], ["N", 0.3465, 0.6925, 0.7049], ["Dy", 0.1421, 0.9199, 0.8027], ["Dy", 0.4857, 0.8993, 0.8694], ["O", 0.8696, 0.1776, 0.641], ["N", 0.3889, 0.0903, 0.788], ["O", 0.3494, 0.4042, 0.8264], ["O", 0.9677, 0.5577, 0.806], ["Dy", 0.1583, 0.0037, 0.8759], ["Dy", 0.8514, 0.3259, 0.8005], ["Si", 0.006, 0.8397, 0.953], ["Dy", 0.8796, 0.1715, 0.8653], ["O", 0.4898, 0.9921, 0.6419], ["O", 0.2002, 0.1112, 0.8331], ["Dy", 0.1301, 0.2543, 0.8064], ["Dy", 0.5275, 0.1593, 0.6766], ["O", 0.1635, 0.154, 0.7662], ["O", 0.5393, 0.3245, 0.8682], ["Si", 0.1651, 0.9932, 0.6622], ["O", 0.3311, 0.9547, 0.8876], ["O", 0.9044, 0.0562, 0.7249], ["O", 0.8896, 0.131, 0.8155], ["Dy", 0.6772, 0.5691, 0.6728], ["O", 0.6692, 0.3379, 0.9607], ["N", 0.6858, 0.7613, 0.7001], ["O", 0.0369, 0.3051, 0.9017], ["O", 0.6593, 0.3795, 0.7986], ["N", 0.8099, 0.3212, 0.7485], ["O", 0.4859, 0.501, 0.6442], ["O", 0.1526, 0.3134, 0.9629], ["Dy", 0.0309, 0.1317, 0.9274], ["O", 0.0238, 0.8465, 0.9182], ["Dy", 0.4522, 0.6424, 0.8213], ["O", 0.4546, 0.7986, 0.9112], ["Dy", 0.1597, 0.4873, 0.9342], ["O", 0.1476, 0.8372, 0.9666], ["O", 0.3061, 0.1422, 0.6438], ["Dy", 0.6695, 0.1333, 0.9353], ["O", 0.324, 0.6659, 0.963], ["O", 0.3576, 0.485, 0.9138], ["O", 0.6265, 0.8992, 0.7625], ["O", 0.721, 0.3224, 0.9057], ["Dy", 0.8597, 0.9859, 0.6765], ["Dy", 0.6132, 0.3426, 0.7502], ["O", 0.688, 0.8506, 0.6409], ["Dy", 0.449, 0.2614, 0.8227], ["O", 0.3407, 0.4168, 0.7196], ["Dy", 0.8194, 0.7458, 0.8714], ["O", 0.3716, 0.6562, 0.7775], ["O", 0.8368, 0.5319, 0.8692], ["O", 0.6881, 0.051, 0.8925], ["O", 0.5039, 0.5011, 0.9638], ["N", 0.0402, 0.3487, 0.69], ["O", 0.3411, 0.6648, 0.6421], ["Dy", 0.0937, 0.6229, 0.8517], ["O", 0.6755, 0.8454, 0.9642], ["Dy", 0.2916, 0.8338, 0.9289], ["Dy", 0.2964, 0.4907, 0.6777], ["O", 0.6517, 0.3845, 0.7006], ["O", 0.0985, 0.6252, 0.9072], ["O", 0.0284, 0.0093, 0.641]]}, "definitions": "The barrier for holes is the channel's valence edge less the insulator's, and that for electrons is the insulator's conduction edge less the channel's. By our own rule, the glass's valence edge passes over one filled level for every 20 anions, which in oxides usually puts it 0.2 to 0.7 eV under the highest, and with nitrogen can put it further. Its conduction edge passes over up to as many empty levels that are spread over fewer than ten atoms.", "run_times": ["r²SCAN and HSE06 on the channel's crystal in our DFT code (8 atoms): 8 s on 16 vCPUs (Intel Xeon).", "melt, quench and vibrations of the glass with PET-MAD, 6 runs (99 atoms): 1,351 to 1,722 s each on 4 vCPUs (AMD EPYC).", "r²SCAN relaxation of the glass in our DFT code, 6 runs (99 atoms): 320 to 994 s each on 16 vCPUs (Intel Xeon).", "levels of the glass in our DFT code, once with HSE06 and twice with dielectric-dependent PBE0, 6 runs (99 atoms): 494 to 2,097 s each on 16 vCPUs (Intel Xeon).", "melt and quench of the insulator on the channel with PET-MAD, 10 runs (276 atoms): 872 to 1,793 s each on 16 vCPUs (AMD EPYC, Intel Xeon).", "r²SCAN relaxation of the stack in our DFT code, 10 runs (372 atoms): 273 to 887 s each on 16 vCPUs (AMD EPYC, Intel Xeon)."]}